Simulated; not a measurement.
{"formula": "Cs4CaCd3F12", "space_group": "Im-3m", "property": "refractive index and optical absorption", "method": {"name": "r²SCAN by independent particles, moved to HSE06's gap, without excitons, local fields, phonons or spin–orbit coupling", "program": "dft", "known_error": "In our tests on 54 crystals with direct gaps over 1.2 eV, it missed the refractive index measured below the gap by 3% on average, while Abbe numbers were about a quarter too high, and absorption near the edge was often only half the measured."}, "notes": ["The onsets rest on HSE06's gap, which is too narrow in such halides, and leave out excitons, which lower a real edge and so take back part of that error. In our tests on five, that gap lay from 1.5 eV under the measured edge of absorption to 0.3 above it.", "The remaining notes are on the crystal's structure and ground state.", "The gap of a halide in r²SCAN is typically 25 to 35% too narrow, by our tests."], "structure": {"cell": {"a": 8.972}, "sites": [["Cs", "8c", 0.25, 0.25, 0.25], ["Ca", "2a", 0, 0, 0], ["Cd", "6b", 0, 0.5, 0.5], ["F", "12d", 0.25, 0, 0.5], ["F", "12e", 0.2509, 0, 0]], "relaxed_in": "r²SCAN", "starting_structure": "a calculated one from the Alexandria database"}, "values": {"refractive_index_at_long_wavelengths": 1.55, "electronic_permittivity": 2.41, "refractive_index_at_589_nm": 1.56, "abbe_number": 76, "onset_of_direct_absorption_at_1_per_μm_eV": 7.21, "onset_above_band_gap_eV": 1.21, "onset_of_direct_absorption_at_10_per_μm_eV": 7.64, "direct_absorption_at_589_nm_per_μm": 0, "efficiency_of_an_ideal_solar_cell_0.5_μm_thick_by_direct_absorption_percent": 0.0}, "ground_state": {"method": "r²SCAN", "program": "dft", "energy_above_hull_meV_per_atom": 0, "magnetic_order": "none"}, "notes_on_the_results": {"notes": ["Every transition is moved up by 1.26 eV, which makes the least direct gap 6.00 eV, as in HSE06. That is also its band gap. The calculated cell is nearly 4 copies of a smaller one, whose bands it folds together, so the least direct gap here may be an indirect gap of that smaller cell.", "The transition across r²SCAN's least direct gap, at Γ in this cell's folded zone, is forbidden or nearly so: its Kane energy 2|p|²/m is under 0.01 eV. The first transition at that point whose mean Kane energy is 1 eV or more lies 1.21 eV higher.", "Direct absorption that is under 1 per μm, but can still matter in a thick piece, begins at the least direct gap of 6.00 eV.", "Up to 13 eV, the mean ε₂, smoothed by 0.1 eV, has peaks of 1.1 at 8.8 eV, 0.97 at 10.1 eV and 2.7 at 11.6 eV."]}, "run_times": {"this_property": ["HSE06 single point with band energies (20 atoms, 3×3×3 k-mesh, bands at 2 k-points): 30 s on 16 vCPUs (Intel Xeon).", "r²SCAN single point with independent-particle optics (20 atoms, 4×4×4 k-mesh, 172 bands, k·p interpolation between the k-points): 88 s on 4 vCPUs (Intel Xeon).", "r²SCAN single point with independent-particle optics (20 atoms, 4×4×4 k-mesh, 1 k-point for the optics, 48 empty bands): 31 s on 4 vCPUs (Intel Xeon).", "Together these used 16 vCPU-minutes."]}}